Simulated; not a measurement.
{"formula": "TiRhBi", "space_group": "F-43m", "property": "piezoelectric response", "method": {"name": "r²SCAN, from the Berry phases and stresses of strained cells, the Born charges and the vibrations at Γ, at 0 K", "program": "dft", "known_error": "In our tests of r²SCAN on three crystals like wurtzite, d₃₃ was 2 to 20% from the measured one, and a soft crystal's coefficients, or those whose electrons' and atoms' parts largely cancel, can be much further off."}, "notes": ["The coefficients are the independent ones of one domain, in Voigt's notation, with x along a and y in the plane of a and b. e is for a held strain, and d for a free crystal. Both change sign in the inverted crystal.", "The values leave out spin–orbit coupling."], "caution": "The crystal's structure or ground state is in some doubt; see the notes after the results.", "structure": {"cell": {"a": 6.231}, "sites": [["Ti", "4a", 0, 0, 0], ["Rh", "4c", 0.25, 0.25, 0.25], ["Bi", "4b", 0.5, 0.5, 0.5]], "relaxed_in": "r²SCAN", "starting_structure": "a calculated one from the Open Quantum Materials Database"}, "values": {"largest_longitudinal_e_C_per_m2": 1.41, "largest_longitudinal_d_pC_per_N": 15.9, "largest_shear_d_pC_per_N": 27.5, "size_of_hydrostatic_d_pC_per_N": 0.0, "largest_longitudinal_g_mV_m_per_N": 54.7, "largest_thickness_coupling_k2_percent": 3.8, "largest_shear_thickness_coupling_k2_percent": 11.6, "largest_clamped_film_e31f_C_per_m2": 1.6, "largest_harvesting_figure_GPa": 9.5, "e_C_per_m2": {"e14": -1.22}, "d_pC_per_N": {"d14": -27.5}, "elastic_constants_GPa": {"C11": 202, "C12": 106, "C44": 44.5}}, "ground_state": {"method": "r²SCAN", "program": "dft", "energy_above_hull_meV_per_atom": 0, "magnetic_order": "none"}, "notes_on_the_results": {"notes": ["The longitudinal e is largest in size along [111], at −1.41 C/m². Of that, −0.11 comes from the electrons with the atoms held, and −1.30 from the atoms' shifts, to which the vibration at 208 cm⁻¹ (57% Ti and 42% Rh, by kinetic energy) gives −0.92.", "A plate's most nearly longitudinal thickness vibration has a coupling k² of up to 3.8%, with the plate's normal along [111]. Along it, the static permittivity with the cell held is 29.0, and the stiffness against stretching is 197 GPa. A shear thickness vibration's k² is up to 11.6%, with the normal along [110]. Its motion is along (x, y, z) = (0.00, 0.00, 1.00), with an e of 1.22 C/m² in size and a stiffness at zero field of 44.5 GPa. The static permittivity along that normal is 29.0.", "In a film that its substrate holds in the plane, the transverse coefficient e₃₁,f, which is the charge on its faces for a stretch in the plane, is up to 1.60 C/m² in size, with the film's normal along (x, y, z) = (0.47, 0.47, 0.75). With that normal, e₃₁,f is +1.60 C/m² for a stretch along (x, y, z) = (0.71, −0.71, 0.00), against +0.97 for one across that. Of the +1.60, +0.13 comes from the electrons with the atoms held, and +1.47 from the atoms' shifts, to which the vibration at 208 cm⁻¹ (57% Ti and 42% Rh, by kinetic energy) gives +1.04. The harvesting figure e₃₁,f²/ε is up to 9.5 GPa, with the normal along (x, y, z) = (0.48, 0.48, 0.73), where the film's relative permittivity is 30.5.", "In size, the largest longitudinal d is 15.9 pC/N, along [111]. The largest voltage coefficient g of a plate with electrodes on its faces, which is d over the free crystal's permittivity, both along its normal, is 54.7 mV m/N, along [111]. The largest shear coefficient of any cut is 27.5 pC/N in size, with the field along [001], and the shear in the plane normal to the field. The crystal isn't polar, so an equal pressure on all sides gives no polarisation.", "The remaining notes are on the crystal's structure and ground state.", "Spin–orbit coupling narrows the gap in r²SCAN little, if at all. In our tests on such compounds of Pb, Bi or Po, that gap was typically 20 to 30% narrower than HSE06's, which may itself be too wide."]}, "run_times": {"this_property": ["r²SCAN DFPT Γ-point phonons, permittivity and Born charges with their ground state (3 atoms, 6×6×6 k-mesh, further k-points of its own for the field's response): 14 s on 4 vCPUs (AMD EPYC).", "r²SCAN single point with Berry-phase polarisation, 3 runs (3 atoms, 8×8×8 k-mesh): 6 to 10 s each on 4 vCPUs (AMD EPYC), summing to 24 s.", "Together these used 2.5 vCPU-minutes."]}}